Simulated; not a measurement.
{"formula": "BaMg4Ge3", "space_group": "P4/mmm", "property": "surface energy and work function", "of": {"face": "(1 0 0)", "terminations": ["BaMg2Ge, with Mg2Ge2 at 2.31 Å beneath it as cut", "Mg2Ge2, with BaMg2Ge at 2.32 Å beneath it as cut"]}, "method": {"name": "r²SCAN on a slab", "program": "dft", "known_error": "In our r²SCAN tests, work functions were 0.2 eV too low on average and up to 0.7 (37 faces of 16 crystals), and five elements' mean surface energies within 21% of measurement; compounds' are untested."}, "notes": ["The surface stress is rough: in our test on one face of a metal, it went from 0.8 to 1.9 N/m with the mesh and the thickness.", "The slab's two sides differ, so its energy and stress are their means, and any pair of numbers is in the order of the terminations.", "The slab is bare and stoichiometric. A learned potential (PET-OMat) chose its cut and starting positions, from which r²SCAN relaxed it, with its middle held. A reconstruction may have been missed, and no other thickness was tried."], "values": {"mean_surface_energy_J_per_m2": 0.98, "work_function_eV": [3.0, 4.13], "mean_tensile_surface_stress_averaged_over_directions_N_per_m": 0.5, "outer_atoms_move_out_from_slab_middle_A": [{"Ba": -0.06, "Mg": -0.07, "Ge": 0.02}, {"Mg": 0.08, "Ge": -0.05}]}, "structure": {"cell": {"a": 4.63, "c": 8.735}, "sites": [["Ba", "1a", 0, 0, 0], ["Mg", "4i", 0, 0.5, 0.3192], ["Ge", "1b", 0, 0, 0.5], ["Ge", "2h", 0.5, 0.5, 0.1482]], "relaxed_in": "r²SCAN", "starting_structure": "a measured one from the Crystallography Open Database", "slab": {"atoms": 24, "thickness_A": 13.9, "surface_cell": {"a": 4.63, "b": 8.73, "gamma": 90.0}}}, "ground_state": {"method": "r²SCAN", "program": "dft", "energy_above_hull_meV_per_atom": 0, "magnetic_order": "none"}, "notes_on_the_results": {"notes": ["The cut breaks 9.9 Ba–Ge (3.52 Å), 9.9 Mg–Ge (2.75 to 2.80 Å), 9.9 Mg–Mg (3.27 Å) and 4.9 Ba–Mg (3.62 Å) bonds per nm², for the two new faces together."]}, "run_times": {"this_property": ["The learned potential PET-OMat, first guess at the structure, which DFT may not use (8 atoms): 9 s on 4 vCPUs (Intel Xeon).", "The learned potential PET-OMat, screening and relaxations of candidate slabs, 3 runs (at most 112 atoms): from 33 s (1 face) to 4.3 min (12 faces) on 16 vCPUs (AMD EPYC), summing to 5.7 min.", "r²SCAN relaxation in a fixed cell, 3 runs (cell with vacuum): from 35 s (24 atoms, 40 k-points, 4 steps) to 81 s (32 atoms, 32 k-points, 5 steps) on 16 vCPUs (AMD EPYC), summing to 2.7 min.", "r²SCAN single point, 4 runs: from 25 s (24 atoms, 84 k-points, cell with vacuum) to 69 s (32 atoms, 60 k-points, cell with vacuum) on 16 vCPUs (AMD EPYC), summing to 3.1 min.", "r²SCAN single point, 2 runs (8 atoms): 28 s (1,176 k-points) and 51 s (1,260 k-points) on 4 vCPUs (AMD EPYC).", "Together these used 3.2 vCPU-hours.", "These runs were for 3 cuts of its faces together."]}}